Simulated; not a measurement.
{"title": "Selective deposition: binding and first reactions of BuSH [butanethiol] on a disordered RuO₂ layer on Ru(0001), with 3.8 OH per nm² (a model of ruthenium's native oxide)", "notation": "A star marks what is bound to the surface.", "series": [{"series": "Selective deposition: BuSH [butanethiol] on each surface", "what_changes": "the surface"}, {"series": "Selective deposition: each inhibitor on a disordered RuO₂ layer on Ru(0001), with 3.8 OH per nm² (a model of ruthenium's native oxide)", "what_changes": "the inhibitor"}], "method": {"slab": "The slab has 3 atomic layers of the metal, of which the lowest is held at the bulk's places, under 16 formula units of RuO₂ that a learned potential cooled from 1400 K. r²SCAN+rVV10 chose the places of three split water molecules, and then relaxed shaken forms and the potential's annealed ones, until 60 further shakes gained under 0.02 eV. For this record DFT relaxed all but the 25 held atoms of the slab's 132 (Ru₉₁H₆O₃₅), in a periodic cell of 13.49 by 13.49 Å at 120° (1.57 nm²) that is 30 Å high.", "dft": "Plane-wave PAW DFT, with a cutoff of 540 eV (around which the plane waves fade out), the single k-point (0.25, 0.25), Gaussian smearing of 0.2 eV and a dipole correction. Each gas is one molecule in a box, at the same cutoff. Structures were converged on r²SCAN+rVV10's own forces, to 0.03 eV/Å unless a doubt says otherwise, by our optimiser, in which a learned potential only chooses the next point. Each energy is then a single point with a search for lower electronic states, magnetic ones included. The values in optB88-vdW, rev-vdW-DF2 and RPBE are such single points on r²SCAN+rVV10's structures, and not those methods' own minima or saddles. RPBE has no dispersion term, so can put a state that dispersion binds, as it does a large adsorbed molecule, far too high.", "search_for_poses": "Poses of the whole molecule were proposed by the learned potential PET-MAD-S 1.6.0, the learned potential PET-OMat-S 1.0.0 and another learned potential, from 320 starts and by brief heating. DFT relaxed 7 of the lowest. The bound state is the lowest that stayed whole, of those and of the reactions' own starts, and a lower one may exist.", "search_for_reactions": "The sorts of reaction were chosen by rule, from the molecule's groups and the face's sites. Each was searched with the potential PET-MAD (PET-MAD-S 1.6, learned from r²SCAN without spin), with D3(BJ) added, from many docked starts at a few sites of each kind and from the lowest poses, by climbing from half-made bonds and by driving them. DFT followed the likeliest paths of the likeliest sorts, going by their tops and by how firmly their products are held. A product is its own path's, and a lower one may lie at another site. A saddle has a negative curvature in DFT, and was followed down on both sides. No barrier was searched for between the gas, the bound state and a path's own start. A lower path, or another reaction altogether, may exist.", "warnings": "The optimiser's points go through the program's interface for dynamics, which can warn of a trajectory's energy whenever the search jumps to an unrelated structure. A real change of electronic state at a given structure shows against its single point, and is then listed as a doubt.", "states": "All of these are r²SCAN+rVV10's, unless a key names another method. An atom's number is its place in the cell, and a bonded neighbour is any atom within about 1.3 times the sum of the covalent radii, which at a saddle can be a mere contact. Energies count from the surface before the step, with any arriving gas far away. An imaginary wavenumber is from DFT's curvature along a direction that the optimiser's model gave, so its size is a lower limit. Atoms' moments are Hirshfeld's. Where a molecule has no bound empty level, its LUMO is a state of its box. A d band's centre is taken from 10 eV below the Fermi level to 5 eV above. The dipole is the whole cell's, and is positive where its positive end is on top. Lists of vibrations hold the other atoms still, and so can give a smaller imaginary one. Positions are those of the molecule and the atoms that hold it, with the vacuum along +z."}, "known_errors": ["This method's transition states missed our check against measurements: r²SCAN+rVV10 put 18 of 19, mostly of small molecules on silicon and metals, lower against the gas than experiments do, and was off by 0.38 eV on average (76% of their mean size, or 3.7 decades in a rate at 250 °C), and rev-vdW-DF2 by 0.30 eV (59%). A second check judged r²SCAN+rVV10's mean errors by pass marks that we fixed beforehand. Its measurements are mostly of small molecules, and its desorptions mostly of weakly bound ones, near 200 K. The 55 free-energy barriers to desorption from metals were 22% off, mostly too high, which passes, but is no better than guessing one value for all (rev-vdW-DF2 was 30% off, mostly too low, and misses). Without Au and Ag r²SCAN+rVV10's error is 32%, which would miss. The 31 on bare oxides and graphite were 18% off, which passes (rev-vdW-DF2 was 29% off, and misses). The 20 prefactors of desorption were 1.5 decades off, mostly too high, which only just passes, but is no better than guessing one value for all. The 16 free-energy barriers to a first reaction on metals were 26% off, mostly too low, which misses (rev-vdW-DF2 was 26% off, mostly too low, and misses). The 14 free-energy barriers to a layer's decomposition on metals were 51% off, mostly too high, which misses, and is no better than guessing one value for all (rev-vdW-DF2 was 50% off, and misses). The worst was four times too high, in a perfect layer that left its fragments no free site, and 3 more layers gave no value. The 10 chances that a precursor reacts at a collision were 4.2 decades off, too high in 8, which misses, and is no better than guessing one value for all (rev-vdW-DF2 was 4.0 decades off, too high in 8, and misses). About half of those references are our estimates from the dose that saturates a face, whereas the calculation is for its best site. The 12 chances that H₂ or CH₄ reacts at a collision with a metal were 1.6 decades off, too high in 12, which passes (rev-vdW-DF2 was 1.0 decades off, too high in 10, and passes). The 43 full layers' densities were 27% off, which misses. On metals the outcome was right for 42 of 43 molecules that react on heating, and 18 of 27 that leave whole, which misses. Another 5 of its slowest cases hadn't ended. No rate was checked for a precursor of Mo, Ru or Hf, on a native oxide, or for any precursor on a layer.", "In r²SCAN+rVV10, 39 bound states moved by 0.02 eV on average (1% of the binding), and by 0.2 eV at most. The tops of 34 fastest reactions moved by 0.11 eV (11% of the barrier): four were lower by 0.1 to 0.5 eV, and three were higher, the worst by 0.8 and 1.2 eV. Once a slower reaction's top fell by 0.5 eV, which made it the fastest. Both searches share their potentials and their rules for sites, so they can miss the same path.", "Outside the rates, energies are electronic ones, extrapolated to no smearing, with no zero-point, thermal or entropy terms and no spin–orbit coupling. They hold for this slab and coverage, and the slab's size wasn't varied for this case.", "The face is one ideal slab, without steps, defects or impurities other than any that its description names, and it carries one such molecule in each cell.", "These are calculated steps on ideal slabs, and no forecast of whether or where a film grows, even where the methods agree. A rule that we built on such steps called 22 of 50 published cases of selective deposition rightly (44%), where always saying “no selectivity” gets 25."], "binding": {"value": {"quantity": "adsorption energy, which is negative where it binds. With its sign turned it's the barrier to desorption, if none lies in the way of adsorption", "eV": {"r²SCAN+rVV10": -1.75, "optB88-vdW": -1.65, "rev-vdW-DF2": -1.49, "RPBE": 0.05}, "agreement": "The slab's 3 methods with dispersion agree on the sign, and span 0.26 eV, or 15% of r²SCAN+rVV10's value. RPBE, without dispersion, has the opposite sign to r²SCAN+rVV10."}, "relaxed_poses_above_the_lowest_in_r²SCAN+rVV10_eV": "0.00, 0.06, 0.07, 0.10 (it reacted), 0.10, 0.10, 0.13 (it reacted). These are the relaxations' own energies, before any search for a lower magnetic state.", "held_by": "1 bond between its S and the face's Ru, 1 hydrogen bond between its H and the face's O and 1 hydrogen bond between its S and the face's H", "shortest_distances_Å": {"its S to the face's Ru": 2.47, "its H to the face's O": 1.93, "its S to the face's H": 2.46}, "states": {"the surface alone": {"bonded_neighbours_Å": {"Ru76": "O122 1.88, O101 1.96, O104 2.01, O95 2.10, Ru65 2.64", "O123": "H126 0.97, Ru100 2.04, Ru106 2.06"}, "bader_charges_e": {"Ru76": 1.17, "O123": -1.06}, "moments_muB": {"cell": -3.83, "Ru76": -0.68, "O123": 0.0}, "work_function_eV": 5.54, "d_band_centres_from_the_fermi_level_eV": {"Ru76": -1.56}, "cell's_moment_by_method_muB": {"r²SCAN+rVV10": 3.8, "rev-vdW-DF2": 0.0, "optB88-vdW": 0.0, "RPBE": 0.4}, "dipole_e_Å": -0.24}, "the free molecule": {"bonded_neighbours_Å": {"S137": "H147 1.34, C136 1.82", "H147": "S137 1.34"}, "bader_charges_e": {"S137": 0.0, "H147": -0.06}, "homo_lumo_gap_eV": {"r²SCAN+rVV10": 5.37}}, "the bound molecule": {"bonded_neighbours_Å": {"Ru76": "O122 1.91, O101 1.96, O104 2.05, O95 2.14, S137 2.47, Ru65 2.71", "O123": "H126 0.97, Ru100 2.05, Ru106 2.10", "S137": "H147 1.36, C136 1.84, Ru76 2.47", "H147": "S137 1.36"}, "bader_charges_e": {"Ru76": 1.2, "O123": -1.09, "S137": 0.0, "H147": 0.13, "sum over the atoms from the gas": 0.3}, "moments_muB": {"cell": -3.98, "Ru76": -0.62, "O123": 0.0, "S137": -0.01, "H147": 0.0}, "work_function_eV": 5.04, "dipole_e_Å": 0.2}}, "vibrations": {"method": "r²SCAN+rVV10, harmonic, with imaginary wavenumbers written as negative", "moving_atoms": "C4H11OS", "zero_point_energy_less_the_reactants_eV": 0.07, "wavenumbers_per_cm": [3670, 3099, 3091, 3085, 3072, 3062, 3031, 3007, 3005, 3001, 2420, 1505, 1500, 1479, 1465, 1439, 1397, 1387, 1339, 1322, 1310, 1261, 1226, 1129, 1101, 1064, 1009, 974, 956, 894, 863, 769, 754, 712, 669, 619, 474, 465, 412, 329, 288, 267, 256, 218, 179, 148, 128, 96, 89, 67, 51]}, "positions_Å": "Ru65 1.25 10.02 10.18; Ru76 1.73 9.43 12.78; O95 2.62 10.78 11.38; Ru100 5.80 5.97 13.48; O101 1.27 7.85 13.83; O104 2.98 7.97 12.08; Ru106 2.65 6.45 13.25; O122 0.64 10.62 13.81; O123 4.29 6.95 14.46; H126 4.25 6.44 15.29; C133 0.92 6.96 17.14; C134 2.04 7.96 16.87; C135 1.49 9.34 16.52; C136 2.55 10.34 16.08; S137 3.41 10.07 14.48; H138 0.26 7.30 17.94; H139 0.30 6.83 16.25; H140 1.31 5.99 17.44; H141 2.64 7.60 16.04; H142 2.70 8.03 17.74; H143 0.73 9.25 15.75; H144 1.01 9.78 17.40; H145 3.36 10.43 16.80; H146 2.12 11.34 15.95; H147 3.95 8.83 14.69"}, "notes_on_the_binding": ["In optB88-vdW the atoms' moments differ much from r²SCAN+rVV10's in the surface alone and the bound molecule.", "In rev-vdW-DF2 the atoms' moments differ much from r²SCAN+rVV10's in the surface alone and the bound molecule.", "In RPBE the atoms' moments differ much from r²SCAN+rVV10's in the surface alone and the bound molecule."], "reactions": [{"sort": "condensation of its S–H with the face's O–H group", "equation": "OH* + BuSH → SBu* + H₂O", "reacting_bonds": {"where_the_path's_search_began": "at a Ru atom bonded to four O and one Ru, beside an OH bonded to one Ru, with the molecule's hydrogen going straight to the OH", "bonds_to_form": ["H147–O124", "Ru79–S137"], "bonds_to_break": ["S137–H147"], "bonds_free_to_break_or_stay": ["Ru100–O124"]}, "outcome": "One saddle was found on the path.", "doubts": ["Some of these results are doubtful; see the notes after them."], "values": [{"quantity": "barrier, from the bound molecule to the highest saddle", "eV": {"r²SCAN+rVV10": 0.93, "optB88-vdW": 0.92, "rev-vdW-DF2": 0.86, "RPBE": 0.68}, "agreement": "The slab's 3 methods with dispersion span 0.07 eV, or 8% of r²SCAN+rVV10's value."}, {"quantity": "energy of the highest saddle, from the reactants apart", "eV": {"r²SCAN+rVV10": -0.82, "optB88-vdW": -0.73, "rev-vdW-DF2": -0.63, "RPBE": 0.73}, "agreement": "The slab's 3 methods with dispersion agree on the sign, and span 0.19 eV, or 23% of r²SCAN+rVV10's value. RPBE, without dispersion, has the opposite sign to r²SCAN+rVV10."}, {"quantity": "reaction energy with all the products on the surface, from the reactants apart", "eV": {"r²SCAN+rVV10": -2.13, "optB88-vdW": -1.95, "rev-vdW-DF2": -1.74, "RPBE": -0.44}, "agreement": "The slab's 3 methods with dispersion agree on the sign, and span 0.39 eV, or 18% of r²SCAN+rVV10's value. RPBE, without dispersion, has the same sign as r²SCAN+rVV10."}, {"quantity": "reaction energy with the by-product in the gas, from the reactants apart", "eV": {"r²SCAN+rVV10": -1.05, "optB88-vdW": -0.91, "rev-vdW-DF2": -0.72, "RPBE": 0.15}, "agreement": "The slab's 3 methods with dispersion agree on the sign, and span 0.33 eV, or 31% of r²SCAN+rVV10's value. RPBE, without dispersion, has the opposite sign to r²SCAN+rVV10."}, {"quantity": "desorption energy of the by-product, which includes the surface's relaxation afterwards, with no barrier searched for", "eV": {"r²SCAN+rVV10": 1.09, "optB88-vdW": 1.05, "rev-vdW-DF2": 1.03, "RPBE": 0.59}, "agreement": "The slab's 3 methods with dispersion agree on the sign, and span 0.06 eV, or 6% of r²SCAN+rVV10's value. RPBE, without dispersion, has the same sign as r²SCAN+rVV10."}], "notes": ["In the potential, 3 of the 15 paths that were found reached the product with no saddle.", "In optB88-vdW the atoms' moments differ much from r²SCAN+rVV10's in the surface before the step, the path's start, the saddle, the path's end and the surface after the step.", "In rev-vdW-DF2 the atoms' moments differ much from r²SCAN+rVV10's in the surface before the step, the path's start, the saddle, the path's end and the surface after the step.", "In RPBE the atoms' moments differ much from r²SCAN+rVV10's in the surface before the step, the path's start, the saddle, the path's end and the surface after the step."], "states": [{"state": "the path's start", "is": "a minimum", "energy_eV": -0.84, "lengths_Å": {"H147–O124": 1.82, "Ru79–S137": 2.72, "S137–H147": 1.37, "Ru100–O124": 1.94}, "bonded_neighbours_Å": {"Ru79": "O107 1.83, O105 1.92, O120 1.99, O86 2.05, Ru57 2.64, Ru62 2.75, S137 2.72", "Ru100": "O116 1.91, O124 1.94, O114 1.99, O87 2.02, O123 2.04, O86 2.07", "O124": "H125 0.97, Ru100 1.94", "S137": "H147 1.37, C136 1.82, Ru79 2.72", "H147": "S137 1.37"}, "bader_charges_e": {"Ru79": 1.34, "Ru100": 1.77, "O124": -1.05, "S137": 0.0, "H147": 0.16, "sum over the atoms from the gas": 0.27}, "moments_muB": {"cell": -4.27, "Ru79": 0.34, "Ru100": -0.63, "O124": -0.1, "S137": 0.0, "H147": 0.0}, "work_function_eV": 5.06, "dipole_e_Å": 0.18}, {"state": "the saddle", "is": "a saddle", "energy_eV": -0.82, "lengths_Å": {"H147–O124": 1.47, "Ru79–S137": 2.61, "S137–H147": 1.46, "Ru100–O124": 1.98}, "angles_deg": {"S137–H147–O124": 167, "Ru100–O124–H147": 116, "H147–S137–Ru79": 80}, "imaginary_wavenumber_per_cm": 236, "bonded_neighbours_Å": {"Ru79": "O107 1.85, O105 1.92, O120 1.98, O86 2.06, S137 2.61, Ru57 2.65, Ru62 2.76", "Ru100": "O116 1.91, O114 1.98, O124 1.98, O87 2.01, O123 2.04, O86 2.07", "O124": "H125 0.97, Ru100 1.98", "S137": "H147 1.46, C136 1.82, Ru79 2.61", "H147": "S137 1.46"}, "bader_charges_e": {"Ru79": 1.34, "Ru100": 1.76, "O124": -1.08, "S137": -0.12, "H147": 0.31}, "moments_muB": {"cell": -4.26, "Ru79": 0.36, "Ru100": -0.56, "O124": -0.06, "S137": -0.01, "H147": 0.0}, "work_function_eV": 5.08, "dipole_e_Å": 0.16}, {"state": "the path's end", "is": "a minimum", "energy_eV": -2.13, "lengths_Å": {"H147–O124": 1.0, "Ru79–S137": 2.63, "S137–H147": 3.46, "Ru100–O124": 2.11}, "bonded_neighbours_Å": {"Ru79": "O107 1.86, O105 1.91, O120 1.99, O86 2.09, Ru57 2.61, Ru62 2.77, S137 2.63", "Ru100": "O116 1.94, O114 1.96, O87 2.00, O123 2.04, O86 2.08, O124 2.11", "O124": "H125 0.98, H147 1.00, Ru100 2.11", "S137": "C136 1.82, Ru88 2.33, Ru79 2.63", "H147": "O124 1.00"}, "bader_charges_e": {"Ru79": 1.33, "Ru100": 1.66, "O124": -1.17, "S137": -0.1, "H147": 0.64}, "moments_muB": {"cell": -5.02, "Ru79": 0.58, "Ru100": -0.25, "O124": 0.0, "S137": -0.03, "H147": 0.0}, "work_function_eV": 4.81, "dipole_e_Å": 0.41, "other_bonds_since_the_reactants": "Ru88–S137 formed, and Ru51–Ru88, Ru55–Ru88 and Ru56–Ru88 parted"}, {"state": "the surface after the step", "is": "a minimum", "lengths_Å": {"Ru79–S137": 2.47}, "bonded_neighbours_Å": {"Ru79": "O105 1.95, O107 1.95, O120 1.99, O86 2.08, S137 2.47, Ru57 2.70, Ru62 2.78", "Ru100": "O116 1.91, O87 1.98, O114 1.99, O86 2.04, O123 2.07, O107 2.16", "S137": "C136 1.82, Ru88 2.35, Ru79 2.47"}, "bader_charges_e": {"Ru79": 1.24, "Ru100": 1.67, "S137": -0.11}, "moments_muB": {"cell": -5.66, "Ru79": 0.19, "Ru100": -0.42, "S137": -0.02}, "work_function_eV": 4.94, "cell's_moment_by_method_muB": {"r²SCAN+rVV10": 5.7, "optB88-vdW": 1.0, "RPBE": 1.9}, "dipole_e_Å": 0.3, "other_bonds_since_the_reactants": "Ru88–S137 and Ru100–O107 formed, and Ru51–Ru88, Ru55–Ru88, Ru56–Ru88 and Ru60–O92 parted"}, {"state": "the leaving gas", "is": "a molecule of H₂O", "lengths_Å": {"H147–O124": 0.96}, "bonded_neighbours_Å": {"O124": "H147 0.96, H125 0.96", "H147": "O124 0.96"}, "bader_charges_e": {"O124": -1.14, "H147": 0.57}, "homo_lumo_gap_eV": {"r²SCAN+rVV10": 7.22}}], "vibrations_at_its_top": {"method": "r²SCAN+rVV10, harmonic, with imaginary wavenumbers written as negative", "moving_atoms": "C4H11O2S", "zero_point_energy_less_the_reactants_eV": 0.02, "wavenumbers_per_cm": [3635, 3091, 3087, 3086, 3056, 3042, 3014, 3014, 3004, 3001, 1500, 1492, 1489, 1479, 1474, 1426, 1406, 1367, 1357, 1324, 1302, 1267, 1215, 1192, 1101, 1079, 1065, 983, 980, 925, 876, 817, 787, 773, 710, 613, 515, 449, 434, 413, 315, 303, 276, 262, 245, 213, 206, 164, 138, 96, 75, 46, 36, -206]}, "positions_Å": {"the saddle": "Ru57 2.61 3.18 10.22; Ru62 5.43 3.07 10.13; Ru79 3.99 3.22 12.49; O86 4.08 5.27 12.43; O87 6.85 4.89 12.19; Ru100 5.73 5.99 13.45; O105 2.12 3.46 12.13; O107 5.58 2.80 13.32; O114 5.63 7.39 12.06; O116 7.10 6.98 14.35; O120 3.97 1.29 12.04; O123 4.23 7.00 14.41; O124 5.62 4.80 15.03; H125 6.39 4.20 15.03; C133 6.87 0.49 17.29; C134 5.64 1.07 17.98; C135 4.95 2.18 17.19; C136 4.50 1.68 15.81; S137 3.41 2.91 15.01; H138 6.61 -0.06 16.38; H139 7.58 1.27 17.00; H140 7.39 -0.21 17.95; H141 5.93 1.49 18.95; H142 4.92 0.27 18.19; H143 4.08 2.54 17.75; H144 5.62 3.03 17.06; H145 3.92 0.76 15.92; H146 5.38 1.52 15.19; H147 4.42 3.95 15.12", "the surface after the step": "Ru57 2.62 3.16 10.16; Ru62 5.43 3.07 10.11; Ru79 4.00 3.14 12.49; O86 3.98 5.21 12.30; O87 6.92 4.82 12.08; Ru88 2.90 0.08 13.13; Ru100 5.67 5.77 13.29; O105 2.11 3.34 12.07; O107 5.49 3.64 13.63; O114 5.55 7.40 12.17; O116 6.93 6.61 14.47; O120 3.97 1.19 12.07; O123 4.21 6.72 14.39; C133 6.54 3.59 17.06; C134 5.17 3.26 17.66; C135 4.06 3.20 16.61; C136 4.16 1.95 15.73; S137 2.90 2.05 14.41; H138 6.87 2.83 16.35; H139 6.52 4.54 16.53; H140 7.30 3.66 17.84; H141 4.90 4.03 18.39; H142 5.21 2.32 18.21; H143 3.08 3.21 17.08; H144 4.11 4.08 15.96; H145 3.96 1.05 16.31; H146 5.16 1.90 15.28"}, "notes_on_the_results": {"doubts": ["By the surface after the step, Ru60–O92 parted too. The energies include that."]}}, {"sort": "scission of its S–H bond", "equation": "BuSH → SBu* + H*, by S–H scission", "reacting_bonds": {"where_the_path's_search_began": "with the molecule's H brought to an O atom bonded to three Ru, and its S to a Ru atom bonded to four O", "bonds_to_form": ["H147–O78"], "bonds_to_break": ["S137–H147"], "pairs_that_the_search_drew_together": ["S137–Ru76"]}, "outcome": "One saddle was found on the path.", "values": [{"quantity": "barrier, from the bound molecule to the highest saddle", "eV": {"r²SCAN+rVV10": 0.29, "optB88-vdW": 0.36, "rev-vdW-DF2": 0.31, "RPBE": 0.25}, "agreement": "The slab's 3 methods with dispersion span 0.07 eV, or 24% of r²SCAN+rVV10's value."}, {"quantity": "energy of the highest saddle, from the reactants apart", "eV": {"r²SCAN+rVV10": -1.46, "optB88-vdW": -1.3, "rev-vdW-DF2": -1.18, "RPBE": 0.3}, "agreement": "The slab's 3 methods with dispersion agree on the sign, and span 0.28 eV, or 19% of r²SCAN+rVV10's value. RPBE, without dispersion, has the opposite sign to r²SCAN+rVV10."}, {"quantity": "reaction energy with all the products on the surface, from the reactants apart", "eV": {"r²SCAN+rVV10": -1.66, "optB88-vdW": -1.47, "rev-vdW-DF2": -1.35, "RPBE": 0.07}, "agreement": "The slab's 3 methods with dispersion agree on the sign, and span 0.31 eV, or 19% of r²SCAN+rVV10's value. RPBE, without dispersion, has the opposite sign to r²SCAN+rVV10."}], "notes": ["In the potential, 2 of the 31 paths that were found reached the product with no saddle.", "In optB88-vdW the atoms' moments differ much from r²SCAN+rVV10's in the surface before the step, the path's start, the saddle and the path's end.", "In rev-vdW-DF2 the atoms' moments differ much from r²SCAN+rVV10's in the surface before the step, the path's start, the saddle and the path's end.", "In RPBE the atoms' moments differ much from r²SCAN+rVV10's in the surface before the step, the path's start, the saddle and the path's end."], "states": [{"state": "the saddle", "is": "a saddle", "energy_eV": -1.46, "lengths_Å": {"H147–O78": 1.44, "S137–H147": 1.46, "S137–Ru76": 2.42}, "angles_deg": {"S137–H147–O78": 150}, "imaginary_wavenumber_per_cm": 475, "bonded_neighbours_Å": {"Ru76": "O122 1.92, O101 1.96, O104 2.05, O95 2.15, S137 2.42, Ru65 2.71", "O78": "Ru109 2.03, Ru94 2.04, Ru70 2.16", "S137": "H147 1.46, C136 1.82, Ru76 2.42", "H147": "S137 1.46"}, "bader_charges_e": {"Ru76": 1.2, "O78": -0.96, "S137": -0.17, "H147": 0.32, "sum over the atoms from the gas": 0.32}, "moments_muB": {"cell": -3.96, "Ru76": -0.63, "O78": -0.01, "S137": -0.01, "H147": 0.0}, "work_function_eV": 5.05, "dipole_e_Å": 0.19}, {"state": "the path's end", "is": "a minimum", "energy_eV": -1.66, "lengths_Å": {"H147–O78": 1.02, "S137–H147": 1.89, "S137–Ru76": 2.38}, "bonded_neighbours_Å": {"Ru76": "O122 1.91, O101 1.96, O104 2.05, O95 2.17, S137 2.38, Ru65 2.74", "O78": "H147 1.02, Ru109 2.07, Ru94 2.08, Ru70 2.21", "S137": "C136 1.82, Ru76 2.38", "H147": "O78 1.02"}, "bader_charges_e": {"Ru76": 1.22, "O78": -1.09, "S137": -0.31, "H147": 0.58, "sum over the atoms from the gas": 0.39}, "moments_muB": {"cell": -3.82, "Ru76": -0.72, "O78": 0.0, "S137": -0.05, "H147": 0.0}, "work_function_eV": 5.18, "dipole_e_Å": 0.08}]}], "other_sorts_that_were_searched": [{"sort": "scission of one of its C–H bonds", "equation": "BuSH → C₄H₉S* + H*, by C–H scission", "outcome": "The potential ranked it behind those above, so DFT didn't follow it."}, {"sort": "scission of its C–S bond", "equation": "BuSH → SH* + C₄H₉*", "outcome": "The potential ranked it behind those above, so DFT didn't follow it."}], "rates": {"about": "Rates are by transition-state theory, from each named method's energies on r²SCAN+rVV10's structures, with a value for each temperature. The spread is the range of the methods' logarithms. rev-vdW-DF2 and optB88-vdW are close kin, so their agreement shows little. Gases are ideal, with their translation, rigid rotation, symmetry number and spin. Calculated vibrations are r²SCAN+rVV10's harmonic ones, of the whole molecule and of the surface's light atoms that it engages. A small imaginary one counts as real, and any under 50 cm⁻¹ is raised to that. Every site is taken to cover 0.2 nm², to match the calculated one, to ignore its neighbours and to trap each molecule that strikes it while it's empty. Desorption follows from that by detailed balance. “At once” marks a constant over kT/h, about 10¹³ s⁻¹, where this theory fails and no spread is given. A reaction's rate is how fast an unreacted site is converted for good, if that were its only reaction. A product can fall back until its by-product leaves, or until a further step uses it up, which is assumed to take a second. Only the time that a site spends unreacted is counted, so a rate can exceed that step's. The rate includes the wait for a molecule, so it can't exceed the collisions, and methods that all reach that limit may still differ on the barrier. Tunnelling, other conformers and a weakly bound molecule's free gliding are left out, so the spread isn't the whole error. These are single steps on an ideal face, and not rates of growth.", "celsius": [150, 250, 350, 450], "gas_pressure_Pa": 10, "log10_collisions_with_a_site_per_second": [4.4, 4.4, 4.3, 4.3], "the_whole_molecule": {"vibrations": "calculated", "entropy_of_adsorption_J_per_mol_K_at_250_C_and_1_bar": -203, "desorption": {"log10_prefactor_per_second_at_250_C": 18.8, "arrhenius_activation_energy_eV_at_250_C": {"r²SCAN+rVV10": 1.64, "rev-vdW-DF2": 1.37, "optB88-vdW": 1.54}, "log10_rate_constant_per_second": {"r²SCAN+rVV10": [-0.8, 3.0, 5.5, 7.3], "rev-vdW-DF2": [2.4, 5.5, 7.6, 9.1], "optB88-vdW": [0.4, 3.9, 6.3, 8.0], "spread": [3.2, 2.5, 2.1, 1.8]}}, "log10_share_of_sites_taken_if_it_did_not_react": {"r²SCAN+rVV10": [0.0, 0.0, -1.2, -3.0], "rev-vdW-DF2": [0.0, -1.2, -3.3, -4.8], "optB88-vdW": [0.0, -0.1, -1.9, -3.6], "spread": [0.0, 1.2, 2.1, 1.8]}}, "reactions": [{"equation": "OH* + BuSH → SBu* + H₂O", "vibrations": "calculated", "over_its_transition_state_from_the_bound_molecule": {"log10_prefactor_per_second_at_250_C": 12.9, "arrhenius_activation_energy_eV_at_250_C": {"r²SCAN+rVV10": 0.89, "rev-vdW-DF2": 0.82, "optB88-vdW": 0.88}, "log10_rate_constant_per_second": {"r²SCAN+rVV10": [2.3, 4.3, 5.7, 6.7], "rev-vdW-DF2": [3.1, 5.0, 6.3, 7.2], "optB88-vdW": [2.4, 4.4, 5.8, 6.8], "spread": [0.8, 0.6, 0.5]}}, "log10_reverse_rate_constant_per_second": {"r²SCAN+rVV10": [-1.4, 1.3, 3.2, 4.5], "rev-vdW-DF2": [0.9, 3.2, 4.8, 5.9], "optB88-vdW": [-0.3, 2.2, 3.9, 5.2], "spread": [2.3, 1.9, 1.6, 1.4]}, "desorption_of_its_by_product": {"log10_prefactor_per_second_at_250_C": 16.8, "arrhenius_activation_energy_eV_at_250_C": {"r²SCAN+rVV10": 0.99, "rev-vdW-DF2": 0.93, "optB88-vdW": 0.95}, "log10_rate_constant_per_second": {"r²SCAN+rVV10": [5.0, 7.2, 8.8, 9.9], "rev-vdW-DF2": [5.7, 7.8, 9.2, 10.3], "optB88-vdW": [5.4, 7.6, 9.1, 10.1], "spread": [0.6, 0.4, 0.4]}}, "log10_chance_that_a_colliding_molecule_reacts_before_it_leaves": {"r²SCAN+rVV10": [0.0, 0.0, -0.2], "rev-vdW-DF2": [-0.1, -0.6, -1.4, -2.0], "optB88-vdW": [0.0, -0.1, -0.6, -1.2]}, "log10_rate_per_site_per_second_if_it_were_the_only_reaction": {"r²SCAN+rVV10": [2.3, 4.0, 4.1], "rev-vdW-DF2": [3.1, 3.7, 3.0, 2.4], "optB88-vdW": [2.4, 4.0, 3.7, 3.1]}}, {"equation": "BuSH → SBu* + H*, by S–H scission", "note": "By r²SCAN+rVV10 at 150 °C its product mostly falls back, so its rate rests on the assumed further step, and would be higher if that is quicker.", "vibrations": "calculated", "over_its_transition_state_from_the_bound_molecule": {"log10_prefactor_per_second_at_250_C": 13.1, "log10_rate_constant_per_second": {"r²SCAN+rVV10": [10.3, 10.9, 11.2, 11.5], "rev-vdW-DF2": [10.1, 10.7, 11.1, 11.3], "optB88-vdW": [9.5, 10.2, 10.7, 11.0], "spread": [0.8, 0.5, 0.5]}}, "log10_rate_per_site_per_second_if_it_were_the_only_reaction": {"r²SCAN+rVV10": [-1.3, -1.1, -2.0, -3.7], "rev-vdW-DF2": [-1.9, -2.7, -4.5, -5.9], "optB88-vdW": [-2.4, -2.0, -3.5, -5.0], "spread": [1.1, 1.6, 2.5, 2.2]}}]}, "notes_on_the_results": {"doubts": ["This is one patch of 1.6 nm², whose sites differ from each other and from other patches', and it has many forms of much the same energy. Its thickness and oxygen content were set, and not calculated. In r²SCAN+rVV10 some of its Ru have weak moments, which weren't checked against a measurement."]}, "run_times": ["placing of the adsorbate's starts, by geometry alone: 5 s on 4 vCPUs (Intel Xeon).", "relaxations with a learned potential, and not DFT, 2 runs (147 atoms): 2 to 55 s each on one shared H100.", "anneals by molecular dynamics, and relaxations with a learned potential, and not DFT, 4 runs (144 to 147 atoms): 47 to 62 s each on one shared H100.", "search for poses with the learned potential PET-MAD-S 1.6.0 and D3 (147 atoms): 1,833 s on 16 vCPUs (AMD EPYC).", "search for poses with the learned potential PET-OMat-S 1.0.0 and D3 (147 atoms): 1,037 s on 16 vCPUs (AMD EPYC).", "a run of the DFT code that needed more memory, 23 runs (132 to 147 atoms): 1,127 to 4,639 s each on 16 vCPUs (AMD EPYC, Intel Xeon).", "r²SCAN+rVV10 relaxation, with the learned potential PET-MAD choosing the steps, 9 runs (132 to 147 atoms): 624 to 1,434 s each on 32 vCPUs (AMD EPYC, Intel Xeon).", "r²SCAN+rVV10 single point, with a search for lower electronic states, 23 runs (132 to 147 atoms): 966 to 2,427 s each on 16 vCPUs (AMD EPYC, Intel Xeon).", "r²SCAN+rVV10 relaxation of a molecule in the DFT code, with the learned potential PET-MAD choosing the steps, 3 runs (3 to 15 atoms): 17 to 29 s each on 8 vCPUs (AMD EPYC).", "r²SCAN+rVV10 single point of a molecule in the DFT code, with a search for lower electronic states, 3 runs (3 to 15 atoms): 20 to 36 s each on 8 vCPUs (AMD EPYC).", "search for the step's paths with the learned potential PET-MAD and D3(BJ), 4 runs (147 atoms): 3,018 to 5,988 s each on 16 vCPUs (AMD EPYC, Intel Xeon).", "r²SCAN+rVV10 search for saddles and their ends in the DFT code, with the learned potential PET-MAD choosing the steps, 5 runs (147 atoms): 289 to 1,036 s each on one H200.", "r²SCAN+rVV10 relaxation, with the learned potential PET-MAD choosing the steps, 7 runs (132 to 144 atoms): 64 to 96 s each on one H200.", "rev-vdW-DF2 single point of a molecule in the DFT code, with a search for lower electronic states, 3 runs (3 to 15 atoms): 17 to 18 s each on 8 vCPUs (AMD EPYC).", "optB88-vdW single point of a molecule in the DFT code, with a search for lower electronic states, 3 runs (3 to 15 atoms): 15 to 18 s each on 8 vCPUs (AMD EPYC).", "RPBE single point of a molecule in the DFT code, with a search for lower electronic states, 3 runs (3 to 15 atoms): 11 to 21 s each on 8 vCPUs (AMD EPYC).", "rev-vdW-DF2 single point, with a search for lower electronic states, 2 runs (132 to 147 atoms): 768 to 792 s each on 16 vCPUs (AMD EPYC).", "optB88-vdW single point, with a search for lower electronic states, 2 runs (132 to 147 atoms): 949 to 1,055 s each on 16 vCPUs (AMD EPYC).", "RPBE single point, with a search for lower electronic states, 2 runs (132 to 147 atoms): 1,163 to 1,220 s each on 16 vCPUs (AMD EPYC).", "rev-vdW-DF2 single points on 3 structures in the DFT code, with a search for lower electronic states (147 atoms): 2,310 s on 16 vCPUs (AMD EPYC).", "optB88-vdW single points on 3 structures in the DFT code, with a search for lower electronic states (147 atoms): 2,512 s on 16 vCPUs (AMD EPYC).", "RPBE single points on 3 structures in the DFT code, with a search for lower electronic states (147 atoms): 2,506 s on 16 vCPUs (Intel Xeon).", "r²SCAN+rVV10 search for saddles and their ends in the DFT code, with the learned potential PET-MAD choosing the steps, 2 runs (147 atoms): 1,172 to 3,944 s each on one H100.", "rev-vdW-DF2 single points on 6 structures in the DFT code, with a search for lower electronic states (147 atoms): 5,381 s on 16 vCPUs (AMD EPYC).", "optB88-vdW single points on 6 structures in the DFT code, with a search for lower electronic states (147 atoms): 7,161 s on 16 vCPUs (AMD EPYC).", "RPBE single points on 6 structures in the DFT code, with a search for lower electronic states (147 atoms): 5,705 s on 16 vCPUs (AMD EPYC).", "r²SCAN+rVV10 relaxation, with the learned potential PET-MAD choosing the steps (144 atoms): 82 s on one H100.", "rev-vdW-DF2 single points on 4 structures in the DFT code, with a search for lower electronic states (147 atoms): 5,411 s on 16 vCPUs (AMD EPYC).", "optB88-vdW single points on 4 structures in the DFT code, with a search for lower electronic states (147 atoms): 4,523 s on 16 vCPUs (AMD EPYC).", "RPBE single points on 4 structures in the DFT code, with a search for lower electronic states (147 atoms): 4,706 s on 16 vCPUs (AMD EPYC).", "r²SCAN+rVV10 force constants by finite differences in the DFT code, 14 runs (132 to 147 atoms): 1,301 to 10,353 s each on 32 vCPUs (AMD EPYC, Intel Xeon).", "r²SCAN+rVV10 force constants by finite differences in the DFT code, 2 runs (3 to 15 atoms): 158 to 478 s each on 8 vCPUs (AMD EPYC, Intel Xeon).", "r²SCAN+rVV10 force constants by finite differences in the DFT code, 2 runs (132 to 147 atoms): 1,825 to 8,097 s each on 16 vCPUs (AMD EPYC)."]}